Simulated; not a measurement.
{"material": "amorphous SiO₂/largely crystalline HfO₂ with an oxide layer of 75% V and 25% La", "family": "dipole layers between amorphous silica and largely crystalline hafnia", "design": {"dopant": "La", "codopant": "V", "share": 75}, "added_cations_1e14_per_cm2": {"La": 1.81, "V": 5.44}, "method": "Learned potentials made this structure. NEP89 quenched the two films, and PET-MAD relaxed them, and then, with every mass set to 25 u, melted the middle of the stack at 5000 K, held it at 3200 K for 4.5 ps, cooled it to 1400 K in 9 ps and then to 100 K, and relaxed it. r²SCAN at 500 eV (PAW, Γ point, dipole correction) then relaxed it for up to 12 steps, towards 0.12 eV/Å. Atoms tagged 0 stayed where the potentials put them, and those tagged 2 moved as one body. The undoped stacks' and crystalline oxides' values were calculated beforehand in the DFT code, with the same PAW files. A threshold shift is the vacuum step of a blank, which is the same stack with a layer of HfO₂, less this stack's.", "check_against_measurements": "This method missed its check: for six elements, differences between mean shifts were 0.32 V off, where 0.25 was allowed and predicting no change gives 0.44. That supports a large change's direction, and not its size. The other quantities are unchecked. No measured shift was compared for V.", "limits": "There is no silicon channel, gate metal or fixed charge, and the layer was put at the interface by hand. The potentials have no explicit long-range electrostatics. PET-MAD's energies favour large dipoles more than r²SCAN's do, so it probably exaggerates differences between layers. The slab's free faces can set its gap. The melt's height is fixed by an assumed volume for each oxide, which the added thickness mostly repeats.", "note": "This is one small glass. Its step scatters from glass to glass by 0.6 to 1.2 V, depending on the layer, so only the mean of many is a prediction. A state's shares are as the DFT code divides it among the atoms, and another division would give other shares.", "zero_of_the_shifts": "The blank only adds HfO₂ to HfO₂, which should shift nothing, yet its vacuum step lies 0.26 ± 0.05 V from that of the stack with no layer, for an unknown cause. So the zero of these shifts is unsure by about that much, and those from the blank were mostly more negative than the measured ones.", "threshold_shift_of_all_cells_V": {"mean": -0.343, "standard_error": 0.073, "cells": 127, "mean_from_the_stack_with_no_layer": -0.077}, "r2SCAN": {"vacuum_step_hafnia_less_silica_eV": -1.069, "slab_gap_eV": 1.558, "highest_filled_state_shares": {"Si": 0.0, "O": 0.95, "Hf": 0.05, "La": 0.0, "V": 0.0}, "lowest_empty_state_shares": {"Si": 0.0, "O": 0.26, "Hf": 0.03, "La": 0.0, "V": 0.72}, "threshold_shift_V": -0.091, "largest_force_left_eV_per_angstrom": 0.034, "dopants": {"La": {"effective_coordination_number": 4.3, "oxygen_bond_angstrom": 2.349, "share_of_its_oxygens_on_Si": 0.42, "share_of_its_oxygens_on_Hf": 0.33}, "V": {"effective_coordination_number": 3.95, "oxygen_bond_angstrom": 1.729, "share_of_its_oxygens_on_Si": 0.22, "share_of_its_oxygens_on_Hf": 0.57}}, "Si_O_Si_bridges": 43, "oxygens_on_one_Si": 10, "O_O_bonds": 0}, "structure_from_the_learned_potentials": {"cell_angstrom": [10.5, 10.5, 30.0], "elements": "Si Si O O Si O Si O Si Si O O O O O O Si O O Si O O Si O O O O O Si O O O O Si O O Si Si O O Si O Si Si O O Si Si O O O O O O Si O O O O O O O Si O O Si O Si Si O O Si O O O O O O Hf O Hf O O O Hf O O O O O O O Hf O O Hf O O O Hf O Hf Hf Hf Hf O Hf O Hf Hf O Hf O O O O O Hf O O Hf Hf O O Hf Hf O O O O O O O O O Hf Hf O O O Hf O Hf Hf O La O V O O V V O O O O V O O V O O V O O O O La O O", "tags": "01010000111000011101111001001111111001100001110001010110001110011110111022211112211121111122122211112122122121122121211221212111121112221121111211111111111111111111111111", "positions_angstrom": [[4.026, 0.804, 6.1], [7.682, 3.484, 12.06], [7.85, 9.579, 5.254], [7.815, 6.643, 9.716], [6.425, 9.243, 6.012], [7.815, 1.216, 8.468], [9.622, 6.257, 5.93], [5.628, 2.714, 8.748], [4.467, 8.022, 11.371], [1.435, 1.325, 11.242], [1.401, 4.463, 11.703], [0.784, 2.546, 5.41], [5.471, 4.987, 5.461], [0.204, 5.222, 5.229], [9.85, 6.064, 7.548], [5.685, 8.329, 10.309], [7.194, 2.563, 9.17], [1.888, 9.444, 8.974], [6.724, 6.075, 7.522], [7.084, 5.449, 8.92], [10.31, 4.521, 9.686], [3.555, 3.826, 10.24], [0.015, 3.852, 11.136], [9.876, 7.841, 5.583], [8.093, 5.905, 5.42], [4.393, 9.237, 12.456], [2.8, 4.302, 5.349], [1.184, 4.244, 7.422], [6.446, 6.273, 12.686], [5.43, 8.828, 14.961], [1.469, 6.547, 8.883], [2.141, 1.44, 9.75], [7.387, 2.514, 10.786], [4.659, 4.014, 9.073], [5.654, 5.16, 9.633], [3.598, 0.368, 7.634], [8.024, 10.09, 8.378], [2.895, 3.777, 11.739], [4.971, 6.716, 12.209], [4.524, 2.376, 5.944], [1.084, 0.961, 5.713], [5.212, 10.276, 5.628], [9.383, 9.387, 5.824], [7.255, 7.981, 10.451], [0.104, 2.238, 11.026], [2.961, 8.511, 14.472], [1.238, 4.073, 5.81], [2.177, 0.593, 8.423], [4.113, 4.438, 7.601], [7.202, 10.274, 12.894], [6.049, 7.687, 5.613], [0.361, 9.036, 15.036], [2.629, 0.649, 5.232], [8.087, 9.301, 9.869], [6.443, 9.286, 16.15], [6.734, 9.429, 7.614], [9.28, 9.691, 7.429], [1.032, 0.646, 7.3], [7.847, 4.007, 8.73], [2.519, 2.182, 12.124], [0.446, 8.008, 10.764], [10.432, 10.447, 5.131], [4.257, 4.004, 6.044], [4.049, 0.554, 14.383], [9.208, 4.05, 12.079], [1.701, 7.985, 9.73], [1.067, 1.387, 15.116], [0.467, 5.274, 8.442], [4.235, 9.501, 14.057], [7.487, 7.489, 12.058], [3.102, 7.753, 10.586], [6.55, 6.152, 5.927], [5.547, 9.889, 24.057], [8.013, 8.47, 22.714], [2.997, 10.012, 24.17], [9.428, 10.298, 20.034], [9.357, 2.952, 20.058], [0.27, 1.338, 22.146], [7.936, 3.308, 18.624], [0.02, 10.04, 24.213], [9.849, 1.466, 23.86], [7.311, 2.543, 13.356], [0.24, 8.435, 22.158], [10.025, 0.48, 16.924], [9.616, 4.803, 23.727], [8.468, 5.136, 18.859], [6.661, 1.495, 18.449], [9.638, 6.2, 16.459], [3.854, 2.173, 17.231], [0.283, 4.802, 22.128], [3.108, 6.67, 24.098], [8.037, 4.618, 22.543], [5.473, 8.624, 19.61], [0.612, 3.129, 24.007], [8.482, 6.496, 24.188], [6.768, 10.074, 22.487], [1.577, 1.345, 18.614], [4.156, 2.897, 19.935], [5.425, 5.165, 21.994], [9.608, 2.254, 15.773], [5.576, 1.414, 22.251], [2.134, 6.716, 18.6], [4.252, 8.352, 23.608], [1.942, 3.125, 22.481], [5.592, 1.475, 20.147], [2.764, 8.379, 22.194], [1.653, 10.076, 22.564], [6.886, 6.238, 16.917], [4.304, 1.166, 23.861], [0.134, 1.386, 20.081], [0.91, 6.879, 13.779], [9.674, 8.145, 23.765], [0.422, 6.555, 24.069], [8.731, 7.882, 18.516], [2.842, 4.917, 22.253], [1.487, 3.123, 20.428], [5.829, 1.856, 24.869], [5.774, 2.224, 16.809], [0.967, 8.462, 18.604], [8.699, 3.075, 24.569], [6.978, 6.444, 22.671], [2.642, 3.159, 18.673], [8.087, 0.986, 23.139], [3.422, 5.153, 18.974], [4.371, 5.053, 23.762], [9.981, 5.12, 20.212], [7.886, 8.512, 15.978], [4.242, 0.014, 19.613], [7.86, 2.757, 16.496], [3.528, 3.13, 23.932], [1.187, 6.631, 20.442], [5.45, 8.372, 21.893], [9.067, 6.754, 20.931], [5.6, 6.882, 24.045], [2.782, 1.261, 22.34], [1.735, 6.58, 22.5], [5.313, 4.811, 19.824], [6.632, 10.167, 20.496], [6.06, 4.408, 24.549], [3.553, 8.116, 19.029], [2.483, 9.953, 18.854], [6.67, 3.305, 20.304], [10.05, 8.424, 20.077], [6.889, 2.923, 23.629], [1.732, 6.726, 16.483], [3.168, 2.697, 14.679], [4.391, 5.937, 15.948], [5.82, 5.306, 15.77], [2.255, 9.999, 16.783], [6.537, 6.045, 14.285], [8.362, 7.119, 17.06], [0.838, 10.455, 16.012], [5.942, 6.695, 19.765], [10.14, 3.225, 17.51], [6.63, 0.441, 15.675], [5.965, 4.038, 17.9], [1.569, 7.664, 15.026], [1.027, 10.468, 11.935], [2.021, 4.007, 16.691], [0.42, 4.616, 16.724], [6.797, 4.821, 12.053], [9.066, 0.801, 14.335], [7.414, 0.888, 14.008], [5.456, 3.591, 15.309], [0.64, 5.244, 18.485], [1.452, 10.136, 20.549], [3.702, 4.194, 13.028], [10.081, 8.871, 12.496], [5.925, 9.126, 17.658], [10.386, 4.005, 15.158]]}, "structure_after_r2SCAN": {"cell_angstrom": [10.5, 10.5, 30.0], "elements": "Si Si O O Si O Si O Si Si O O O O O O Si O O Si O O Si O O O O O Si O O O O Si O O Si Si O O Si O Si Si O O Si Si O O O O O O Si O O O O O O O Si O O Si O Si Si O O Si O O O O O O Hf O Hf O O O Hf O O O O O O O Hf O O Hf O O O Hf O Hf Hf Hf Hf O Hf O Hf Hf O Hf O O O O O Hf O O Hf Hf O O Hf Hf O O O O O O O O O Hf Hf O O O Hf O Hf Hf O La O V O O V V O O O O V O O V O O V O O O O La O O", "tags": "01010000111000011101111001001111111001100001110001010110001110011110111022211112211121111122122211112122122121122121211221212111121112221121111211111111111111111111111111", "positions_angstrom": [[4.026, 0.804, 6.1], [7.734, 3.679, 11.98], [7.85, 9.579, 5.254], [7.931, 6.6, 9.682], [6.425, 9.243, 6.012], [7.815, 1.216, 8.468], [9.622, 6.257, 5.93], [5.628, 2.714, 8.748], [4.6, 8.108, 11.311], [1.573, 1.428, 11.255], [1.448, 4.594, 11.666], [0.784, 2.546, 5.41], [5.471, 4.987, 5.461], [0.204, 5.222, 5.229], [9.85, 6.064, 7.548], [5.78, 8.204, 10.176], [7.214, 2.595, 9.109], [1.923, 9.457, 8.981], [6.724, 6.075, 7.522], [7.151, 5.436, 8.884], [10.308, 4.495, 9.669], [3.522, 3.937, 10.127], [0.077, 3.923, 11.146], [9.876, 7.841, 5.583], [8.093, 5.905, 5.42], [4.707, 9.463, 12.232], [2.8, 4.302, 5.349], [1.184, 4.244, 7.422], [6.614, 6.478, 12.712], [6.038, 9.174, 14.673], [1.483, 6.542, 8.917], [2.143, 1.502, 9.708], [7.466, 2.698, 10.716], [4.7, 4.041, 9.047], [5.744, 5.128, 9.637], [3.598, 0.368, 7.634], [8.024, 10.09, 8.378], [2.948, 3.935, 11.643], [5.109, 6.934, 12.333], [4.524, 2.376, 5.944], [1.084, 0.961, 5.713], [5.212, 10.276, 5.628], [9.383, 9.387, 5.824], [7.366, 7.962, 10.372], [0.204, 2.312, 11.142], [3.524, 8.901, 14.437], [1.238, 4.073, 5.81], [2.177, 0.593, 8.423], [4.113, 4.438, 7.601], [7.957, 10.424, 12.712], [6.049, 7.687, 5.613], [0.879, 9.419, 14.928], [2.629, 0.649, 5.232], [8.143, 9.306, 9.829], [7.095, 9.624, 15.829], [6.734, 9.429, 7.614], [9.28, 9.691, 7.429], [1.032, 0.646, 7.3], [7.878, 3.997, 8.575], [2.678, 2.34, 12.054], [0.487, 8.064, 10.753], [10.432, 10.447, 5.131], [4.257, 4.004, 6.044], [4.693, 0.879, 14.102], [9.279, 4.183, 12.089], [1.754, 8.0, 9.747], [1.603, 1.802, 14.699], [0.467, 5.274, 8.442], [4.777, 9.812, 13.826], [7.634, 7.614, 11.977], [3.181, 7.82, 10.611], [6.55, 6.152, 5.927], [6.405, 10.469, 23.707], [8.87, 9.05, 22.364], [3.855, 10.593, 23.82], [10.244, 10.82, 19.746], [10.144, 3.499, 19.669], [1.119, 1.905, 21.803], [8.736, 3.888, 18.221], [0.878, 10.62, 23.863], [10.706, 2.046, 23.51], [7.36, 2.68, 13.225], [1.103, 8.992, 21.814], [10.65, 1.135, 16.644], [10.473, 5.384, 23.377], [9.215, 5.708, 18.566], [7.484, 2.065, 18.096], [10.297, 6.659, 16.097], [4.693, 2.514, 17.117], [1.138, 5.381, 21.779], [3.966, 7.25, 23.748], [8.894, 5.198, 22.193], [6.234, 9.164, 19.326], [1.47, 3.709, 23.656], [9.339, 7.076, 23.838], [7.626, 10.654, 22.137], [2.326, 1.911, 18.3], [4.955, 3.461, 19.764], [6.296, 5.698, 21.667], [10.309, 2.87, 15.397], [6.434, 1.994, 21.901], [2.943, 7.226, 18.274], [5.11, 8.932, 23.258], [2.799, 3.705, 22.131], [6.4, 2.02, 19.794], [3.622, 8.959, 21.844], [2.511, 10.656, 22.214], [7.576, 6.793, 16.755], [5.161, 1.746, 23.511], [0.911, 1.932, 19.752], [1.484, 7.322, 13.518], [10.532, 8.725, 23.415], [1.279, 7.136, 23.719], [9.573, 8.442, 18.15], [3.7, 5.498, 21.903], [2.273, 3.676, 20.111], [6.687, 2.436, 24.519], [6.538, 2.641, 16.453], [1.791, 8.997, 18.208], [9.557, 3.656, 24.219], [7.836, 7.024, 22.32], [3.481, 3.656, 18.44], [8.945, 1.566, 22.789], [4.196, 5.669, 18.734], [5.229, 5.633, 23.412], [10.761, 5.653, 19.885], [8.558, 8.925, 15.573], [5.035, 0.554, 19.296], [8.516, 3.344, 16.049], [4.386, 3.71, 23.581], [2.011, 7.204, 20.086], [6.295, 8.946, 21.556], [9.896, 7.321, 20.602], [6.458, 7.462, 23.694], [3.64, 1.841, 21.989], [2.593, 7.16, 22.15], [6.101, 5.357, 19.568], [7.434, 10.733, 20.144], [6.918, 4.989, 24.198], [4.329, 8.663, 18.68], [3.282, 10.515, 18.488], [7.478, 3.865, 19.913], [10.892, 8.963, 19.723], [7.747, 3.503, 23.279], [2.334, 6.98, 16.165], [3.763, 2.971, 14.493], [4.989, 6.449, 16.176], [6.353, 5.712, 15.868], [2.871, 10.673, 16.437], [6.956, 6.377, 14.271], [9.08, 7.599, 16.766], [1.389, 10.953, 15.722], [6.716, 7.241, 19.502], [10.771, 3.853, 17.118], [7.273, 0.785, 15.428], [6.692, 4.597, 17.528], [2.079, 8.068, 14.81], [1.253, 10.547, 11.94], [2.808, 4.387, 16.482], [1.28, 5.17, 16.378], [6.858, 5.005, 12.064], [9.618, 1.421, 14.022], [7.989, 1.144, 13.768], [5.882, 4.093, 15.165], [1.4, 5.763, 18.173], [2.279, 10.681, 20.189], [3.863, 4.445, 12.82], [10.222, 9.009, 12.501], [6.665, 9.541, 17.359], [11.308, 4.532, 14.81]]}, "run_times": ["melt and quench of 2 cells with the learned potential PET-MAD, 64 runs (170 atoms): 3,049 to 9,246 s each on 4 vCPUs (AMD EPYC).", "r²SCAN relaxation, 128 runs (170 atoms): 120 to 1,245 s each on 16 vCPUs (AMD EPYC, Intel Xeon).", "HSE06 single point, 4 runs (170 atoms): 857 to 1,393 s each on 16 vCPUs (AMD EPYC, Intel Xeon)."]}